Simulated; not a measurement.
{"formula": "K2PbUO6", "space_group": "Fm-3m", "property": "effective masses", "method": {"name": "r²SCAN without spin–orbit coupling or phonons, as the bare bands' conductivity masses, averaged over each edge's carriers at 300 K", "program": "The DFT code and BoltzTraP2 26.3.1"}, "notes": ["The distance to the next band is the least at one k-point, among the states within 0.1 eV of the edge.", "In reality an actinide's 5f bands are much changed by spin–orbit coupling and by correlation, which are left out, so the figures for any edge that is made of them are only a rough guide.", "The remaining notes are on the crystal's structure and ground state.", "Where empty 5f levels set the gap, that in r²SCAN can be far narrower than a hybrid functional's, and we haven't tested it against measurement.", "With spin–orbit coupling a gap in r²SCAN is usually too narrow, so it needn't be nearer the real one than the gap without."], "caution": "Some of these results are doubtful; see the notes after them.", "structure": {"cell": {"a": 8.482}, "sites": [["K", "8c", 0.25, 0.25, 0.25], ["Pb", "4a", 0, 0, 0], ["U", "4b", 0.5, 0.5, 0.5], ["O", "24e", 0.2561, 0, 0]], "relaxed_in": "r²SCAN", "starting_structure": "a calculated one from the Alexandria database"}, "values": {"electron_mass_mₑ": 46, "electron_density_of_states_mass_mₑ": 41, "effective_density_of_conduction_states_at_300_K_per_cm3": 6.6e+21, "conduction_bottom_at": "L", "distance_to_the_next_conduction_band_eV": 0.01, "hole_mass_mₑ": 1.6, "hole_density_of_states_mass_mₑ": 11, "effective_density_of_valence_states_at_300_K_per_cm3": 9.6e+20, "valence_top_at": "L", "distance_to_the_next_valence_band_eV": 0.0}, "ground_state": {"method": "r²SCAN", "program": "dft", "energy_above_hull_meV_per_atom": 0, "magnetic_order": "none"}, "notes_on_the_results": {"notes": ["Two bands meet at the valence top, to within 5 meV.", "With spin–orbit coupling the conduction bottom is at X, so the electrons' masses may differ from these."], "on_the_method": {"known_error": "We have no test on bands as narrow as its electrons', whose masses depend strongly on the functional, and whose real carriers often hop as small polarons."}}, "run_times": {"this_property": ["r²SCAN single point with band energies, 3 runs (10 atoms, 4×4×4 k-mesh): from 7 s (bands at 20 k-points) to 16 s (bands at 124 k-points) on 4 vCPUs (AMD EPYC), summing to 30 s.", "r²SCAN single point with band energies, 3 runs (10 atoms, 4×4×4 k-mesh): from 7 s (bands at 251 k-points) to 10 s (bands at 320 k-points) on 16 vCPUs (AMD EPYC), summing to 26 s.", "BoltzTraP2, band interpolation and Boltzmann transport (10 atoms, 5 bands, 374 irreducible k-points): 16 s on 4 vCPUs (Intel Xeon).", "Together these used 10 vCPU-minutes."]}}